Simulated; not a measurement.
{"formula": "ScIr7", "space_group": "Fm-3m", "property": "relaxed structure and formation energy", "method": {"name": "r²SCAN", "program": "dft", "known_error": "On alloys and other crystals with few anions or none in our tests, it missed measured formation enthalpies by 0.05 eV per atom and volumes by 1.5% on average. Its competing phases and elements may have used one too. Put on one zero, their energies agreed within 0.13 meV per atom in nine of ten, but about one magnetic run in fifty ended in another state."}, "notes": ["A learned potential took the relaxation's first steps, and DFT finished it. No distortion of lower symmetry was looked for, except any that an order of spins or orbitals brings, so the crystal may be unstable against one.", "The values with spin–orbit coupling rest on a further run, with no atom moved. All the others leave it out.", "The hull is built from a list of measured and predicted phases of these elements, in the same method. Most of those were relaxed by a learned potential and then loosely by DFT, which in a few left the potential's cell as it was.", "In our tests the cohesive energies of 22 transition metals missed by 0.4 eV per atom on average, and a compound carries its elements' errors in proportion.", "The states at the Fermi level are averaged over about 0.1 eV.", "A label such as Ir1 counts that element's sites, in the structure's order.", "The formation energy is relative to hcp Sc (ferromagnetic in r²SCAN, unlike the real metal; the moments lower that metal by about 40 meV per Sc atom) and fcc Ir.", "Our list of phases has no other structure of this formula, so none was compared."], "structure": {"cell": {"a": 7.748}, "sites": [["Sc", "4a", 0, 0, 0], ["Ir", "4b", 0.5, 0.5, 0.5], ["Ir", "24d", 0, 0.25, 0.25]], "relaxed_in": "r²SCAN", "before_relaxation": {"source": "a calculated one from the Alexandria database", "space_group": "Fm-3m", "cell": {"a": 7.8}, "sites": [["Sc", "4a", 0, 0, 0], ["Ir", "4b", 0.5, 0.5, 0.5], ["Ir", "24d", 0, 0.25, 0.25]]}}, "values": {"formation_energy_eV_per_atom": -0.389, "energy_above_hull_meV_per_atom": 0, "cohesive_energy_eV_per_atom": 7.13, "band_gap_eV": 0.0, "states_at_fermi_level_per_eV_per_atom": 0.62, "unenhanced_sommerfeld_coefficient_mJ_per_K2_per_mol_of_atoms": 1.47, "density_g_per_cm3": 19.86, "volume_Å3_per_atom": 14.54, "magnetic_order": "none", "formation_energy_with_spin_orbit_eV_per_atom": -0.386, "band_gap_with_spin_orbit_eV": 0.0, "states_at_fermi_level_with_spin_orbit_per_eV_per_atom": 0.63, "dimensions_of_bonding": 3, "is_polar": false, "nearest_neighbours_Å": {"Ir–Ir": 2.74, "Sc–Ir": 2.74}, "neighbours": {"Sc": "12 Ir at 2.74 Å [cuboctahedron]", "Ir1": "12 Ir at 2.74 Å [cuboctahedron]", "Ir2": "2 Sc at 2.74 Å and 10 Ir at 2.74 Å [cuboctahedron]"}, "lowest_mixture_of_other_formulas": [{"formula": "ScIr3", "space_group": "Pm-3m", "share_of_atoms": 0.5, "formation_energy_eV_per_atom": -0.658, "structure_is_from": "the Materials Project"}, {"formula": "Ir", "share_of_atoms": 0.5}], "energy_above_that_mixture_meV_per_atom": -60}, "notes_on_the_results": {"notes": ["The relaxed crystal is itself among the listed phases, one from Alexandria.", "No lower state came from starting with parallel or opposed spins."]}, "run_times": {"relaxation_and_ground_state": ["The learned potential PET-MAD, first guess at the structure, which DFT may not use (8 atoms): 12 s on 4 vCPUs (Intel Xeon).", "r²SCAN single point, 17 runs (8 atoms): from 2 s (7×7×7 k-mesh, light settings) to 20 s (7×7×7 k-mesh, spin-polarised, light settings) on 4 vCPUs, summing to 2.4 min.", "r²SCAN single point (16 atoms, 216 k-points, spin-polarised, light settings): 23 s on 16 vCPUs (AMD EPYC).", "r²SCAN relaxation (8 atoms, 7×7×7 k-mesh, 4 steps): 7 s on 4 vCPUs (Intel Xeon 6975P-C).", "r²SCAN single point with band energies (8 atoms, 7×7×7 k-mesh, bands at 72 k-points): 11 s on 4 vCPUs (AMD EPYC).", "r²SCAN single point with density of states (8 atoms, 6×6×6 k-mesh, 12×12×12 k-mesh for the density of states): 8 s on 4 vCPUs (Intel Xeon 6975P-C).", "r²SCAN+SOC single point with density of states (8 atoms, 6×6×6 k-mesh, 12×12×12 k-mesh for the density of states): 7 s on 16 vCPUs (AMD EPYC).", "Together these used 20 vCPU-minutes."]}}